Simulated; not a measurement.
{"material": "amorphous SiO₂/largely crystalline HfO₂ with an oxide layer of 75% Ra and 25% Dy", "family": "dipole layers between amorphous silica and largely crystalline hafnia", "design": {"dopant": "Ra", "codopant": "Dy", "share": 25}, "added_cations_1e14_per_cm2": {"Dy": 1.81, "Ra": 5.44}, "method": "Learned potentials made this structure. NEP89 quenched the two films, and PET-MAD relaxed them, and then, with every mass set to 25 u, melted the middle of the stack at 5000 K, held it at 3200 K for 4.5 ps, cooled it to 1400 K in 9 ps and then to 100 K, and relaxed it. r²SCAN in our DFT code at 500 eV (PAW, Γ point, dipole correction) then relaxed it for up to 12 steps, towards 0.12 eV/Å. Atoms tagged 0 stayed where the potentials put them, and those tagged 2 moved as one body. The undoped stacks' and crystalline oxides' values were calculated beforehand in our DFT code, with the same PAW files. A threshold shift is the vacuum step of a blank, which is the same stack with a layer of HfO₂, less this stack's. The learned potential is poor for open 4f shells, so it melted Y in place of Dy, and only the DFT relaxation tells the two apart. There Dy is trivalent, with its 4f electrons held in the core, so their levels are left out of the gap.", "check_against_measurements": "This method missed its check: for six elements, differences between mean shifts were 0.32 V off, where 0.25 was allowed and predicting no change gives 0.44. That supports a large change's direction, and not its size. The other quantities are unchecked. Measured with Dy alone, in other stacks: about −0.25 V from a 1 nm cap, of which an unknown share reached the interface (Van Elshocht et al., Journal of Vacuum Science and Technology B 27, 209, 2009). No measured shift was compared for Ra.", "limits": "There is no silicon channel, gate metal or fixed charge, and the layer was put at the interface by hand. The potentials have no explicit long-range electrostatics. PET-MAD's energies favour large dipoles more than r²SCAN's do, so it probably exaggerates differences between layers. The slab's free faces can set its gap. The melt's height is fixed by an assumed volume for each oxide, which the added thickness mostly repeats.", "note": "This is one small glass. Its step scatters from glass to glass by 0.6 to 1.2 V, depending on the layer, so only the mean of many is a prediction. A state's shares are as our DFT code divides it among the atoms, and another division would give other shares.", "caution": "Some of these results are doubtful; see the notes after them.", "zero_of_the_shifts": "The blank only adds HfO₂ to HfO₂, which should shift nothing, yet its vacuum step lies 0.26 ± 0.05 V from that of the stack with no layer, for an unknown cause. So the zero of these shifts is unsure by about that much, and those from the blank were mostly more negative than the measured ones.", "threshold_shift_of_all_cells_V": {"mean": -1.025, "standard_error": 0.08, "cells": 124, "mean_from_the_stack_with_no_layer": -0.768}, "r2SCAN": {"vacuum_step_hafnia_less_silica_eV": -0.062, "slab_gap_eV": 3.837, "highest_filled_state_shares": {"Si": 0.01, "O": 0.92, "Hf": 0.02, "Dy": 0.0, "Ra": 0.05}, "lowest_empty_state_shares": {"Si": 0.13, "O": 0.67, "Hf": 0.01, "Dy": 0.04, "Ra": 0.15}, "threshold_shift_V": -1.79, "largest_force_left_eV_per_angstrom": 0.135, "dopants": {"Dy": {"effective_coordination_number": 4.72, "oxygen_bond_angstrom": 2.208, "share_of_its_oxygens_on_Si": 0.36, "share_of_its_oxygens_on_Hf": 0.55}, "Ra": {"effective_coordination_number": 5.07, "oxygen_bond_angstrom": 2.745, "share_of_its_oxygens_on_Si": 0.6, "share_of_its_oxygens_on_Hf": 0.45}}, "Si_O_Si_bridges": 43, "oxygens_on_one_Si": 10, "O_O_bonds": 0}, "structure_from_the_learned_potentials": {"cell_angstrom": [10.5, 10.5, 30.0], "elements": "Si Si Si O O O O O Si O O O O O O O O O Si O Si O O O Si O O O O O Si O Si O O Si Si O Si Si Si O O O Si O O O Si O O Si O Si Si O O O O O O O O Si O O O Si Si O Si Si Hf O O Hf Hf O Hf O O O O O O Hf O Hf O Hf Hf O O Hf Hf O O O O Hf O O Hf O O O O Hf Hf Hf O Hf O O O O O Hf O O O O O Hf O Hf Hf O Hf O O O Hf O Hf O O O O O Hf O O O O Dy O O Ra O Ra O Ra Ra O O O Ra Ra O Dy", "tags": "10100011001001011011010010101011010110001111011001101101000110010101100012212221222112122222121212221112112111221111212111212122111122222121112111111111111111111", "positions_angstrom": [[3.902, 7.579, 15.998], [5.356, 6.507, 5.953], [5.588, 1.484, 9.21], [4.18, 5.397, 5.792], [1.628, 4.806, 5.72], [1.114, 8.47, 7.887], [4.909, 2.23, 10.435], [7.538, 9.005, 11.399], [8.049, 5.33, 6.164], [6.78, 2.412, 8.617], [1.221, 0.736, 12.397], [6.089, 2.103, 6.101], [2.906, 4.525, 8.016], [7.237, 0.516, 13.286], [0.042, 10.028, 6.088], [9.354, 1.976, 12.991], [6.162, 4.043, 11.751], [6.75, 5.894, 5.359], [3.15, 5.529, 9.23], [2.934, 6.414, 12.744], [1.043, 8.726, 6.294], [5.516, 8.017, 9.866], [2.514, 9.02, 5.735], [9.442, 9.755, 8.421], [1.014, 1.59, 9.464], [4.476, 9.098, 7.639], [2.503, 9.029, 12.204], [7.927, 3.803, 6.673], [3.792, 8.19, 14.45], [8.487, 1.21, 6.87], [0.188, 1.926, 12.07], [1.836, 2.924, 9.791], [0.017, 8.71, 9.044], [0.757, 3.479, 12.102], [3.513, 2.834, 6.079], [1.635, 10.03, 11.319], [8.778, 0.622, 13.9], [0.571, 7.324, 5.634], [4.574, 1.642, 6.452], [4.758, 7.742, 8.473], [6.792, 9.508, 12.853], [5.348, 9.628, 12.034], [6.207, 0.058, 9.626], [2.034, 0.394, 9.972], [0.358, 5.767, 6.073], [10.214, 1.687, 10.519], [0.473, 9.117, 10.578], [5.62, 6.753, 7.535], [9.351, 6.058, 8.599], [1.945, 5.38, 10.339], [8.963, 5.023, 9.775], [4.083, 9.208, 6.058], [4.526, 4.975, 9.937], [1.976, 3.925, 11.076], [9.804, 0.37, 7.292], [9.678, 7.404, 9.423], [4.896, 7.964, 5.334], [0.142, 5.61, 7.694], [4.504, 1.344, 8.057], [8.201, 6.326, 18.98], [3.386, 3.684, 11.843], [0.369, 1.413, 7.997], [4.37, 0.25, 5.634], [4.792, 3.741, 10.994], [9.456, 5.36, 5.338], [5.46, 7.296, 16.346], [3.315, 7.041, 8.639], [2.557, 7.796, 13.38], [6.113, 9.308, 10.613], [8.207, 6.273, 7.485], [3.06, 4.377, 6.393], [7.349, 2.369, 7.081], [6.466, 7.544, 19.456], [9.935, 5.262, 24.61], [6.439, 8.069, 24.666], [8.175, 10.216, 20.524], [1.189, 9.22, 24.235], [9.937, 0.012, 24.611], [8.186, 3.969, 24.239], [4.869, 6.024, 18.824], [1.187, 7.75, 22.844], [1.186, 5.226, 22.652], [2.936, 5.262, 24.606], [9.871, 1.149, 20.941], [6.448, 1.035, 20.943], [2.937, 1.386, 23.136], [1.207, 1.472, 19.011], [8.189, 9.219, 24.239], [6.434, 2.819, 24.667], [6.436, 1.383, 23.141], [1.187, 3.97, 24.234], [8.185, 2.498, 22.853], [7.893, 3.385, 19.807], [2.938, 6.636, 23.136], [8.399, 5.125, 20.557], [4.696, 10.475, 22.653], [9.633, 9.828, 13.633], [2.938, 8.072, 24.662], [4.692, 5.226, 22.654], [4.688, 3.97, 24.236], [2.994, 1.196, 20.975], [2.96, 6.45, 20.963], [1.139, 10.374, 20.456], [8.188, 7.749, 22.85], [9.886, 9.142, 20.593], [9.911, 3.33, 17.41], [8.186, 5.223, 22.656], [3.124, 2.346, 19.202], [9.878, 7.807, 18.927], [4.755, 4.751, 16.989], [4.69, 7.75, 22.848], [9.935, 1.384, 23.139], [8.66, 1.016, 15.438], [2.64, 4.018, 20.241], [1.041, 6.41, 18.843], [6.431, 6.075, 20.959], [8.186, 10.474, 22.656], [6.422, 2.19, 19.125], [6.436, 5.26, 24.613], [1.028, 9.156, 18.768], [4.956, 8.764, 18.974], [9.922, 7.822, 16.958], [1.186, 10.475, 22.652], [9.763, 2.411, 19.108], [9.94, 8.071, 24.662], [4.712, 10.168, 20.534], [4.691, 9.22, 24.237], [1.185, 2.499, 22.845], [1.176, 5.348, 20.556], [8.537, 5.112, 13.14], [6.499, 8.936, 20.934], [9.937, 6.468, 21.0], [6.438, 6.633, 23.14], [4.688, 2.5, 22.847], [9.936, 6.635, 23.138], [6.438, 0.01, 24.615], [2.938, 0.012, 24.605], [8.174, 1.011, 18.807], [2.935, 2.822, 24.66], [4.689, 0.963, 18.869], [4.488, 5.08, 20.578], [2.894, 9.24, 20.608], [9.938, 2.821, 24.664], [7.952, 8.846, 18.832], [6.207, 3.335, 17.522], [8.311, 3.94, 11.496], [3.34, 3.47, 17.534], [3.228, 6.093, 16.247], [7.95, 3.572, 15.604], [10.225, 3.999, 20.292], [0.701, 5.539, 16.241], [6.972, 8.44, 13.992], [6.788, 9.579, 16.472], [9.703, 7.388, 12.54], [4.988, 3.282, 20.03], [5.522, 4.529, 15.24], [1.179, 7.818, 14.236], [0.739, 9.852, 16.074], [5.519, 6.174, 13.348], [3.078, 8.634, 16.889], [2.891, 7.86, 18.949]]}, "structure_after_r2SCAN": {"cell_angstrom": [10.5, 10.5, 30.0], "elements": "Si Si Si O O O O O Si O O O O O O O O O Si O Si O O O Si O O O O O Si O Si O O Si Si O Si Si Si O O O Si O O O Si O O Si O Si Si O O O O O O O O Si O O O Si Si O Si Si Hf O O Hf Hf O Hf O O O O O O Hf O Hf O Hf Hf O O Hf Hf O O O O Hf O O Hf O O O O Hf Hf Hf O Hf O O O O O Hf O O O O O Hf O Hf Hf O Hf O O O Hf O Hf O O O O O Hf O O O O Dy O O Ra O Ra O Ra Ra O O O Ra Ra O Dy", "tags": "10100011001001011011010010101011010110001111011001101101000110010101100012212221222112122222121212221112112111221111212111212122111122222121112111111111111111111", "positions_angstrom": [[3.818, 8.404, 16.183], [5.356, 6.507, 5.953], [5.56, 1.543, 9.233], [4.18, 5.397, 5.792], [1.628, 4.806, 5.72], [1.114, 8.47, 7.887], [4.889, 2.326, 10.441], [7.529, 9.208, 11.416], [8.049, 5.33, 6.164], [6.78, 2.412, 8.617], [0.918, 0.826, 12.382], [6.089, 2.103, 6.101], [2.906, 4.525, 8.016], [6.968, 0.686, 13.274], [0.042, 10.028, 6.088], [9.06, 2.225, 12.786], [6.01, 4.169, 11.902], [6.75, 5.894, 5.359], [3.123, 5.54, 9.235], [2.577, 6.758, 13.048], [1.043, 8.726, 6.294], [5.557, 8.041, 9.839], [2.514, 9.02, 5.735], [9.442, 9.755, 8.421], [0.96, 1.659, 9.464], [4.476, 9.098, 7.639], [2.421, 9.283, 12.304], [7.927, 3.803, 6.673], [3.703, 8.675, 14.549], [8.487, 1.21, 6.87], [-0.05, 2.043, 11.973], [1.76, 3.008, 9.763], [0.017, 8.71, 9.044], [0.62, 3.553, 12.037], [3.513, 2.834, 6.079], [1.522, 10.16, 11.353], [8.442, 1.082, 13.924], [0.571, 7.324, 5.634], [4.574, 1.642, 6.452], [4.758, 7.742, 8.473], [6.709, 9.634, 12.877], [5.27, 9.555, 12.03], [6.117, 0.106, 9.657], [1.993, 0.508, 10.029], [0.358, 5.767, 6.073], [10.106, 1.756, 10.41], [0.466, 9.164, 10.561], [5.62, 6.753, 7.535], [9.351, 6.058, 8.599], [1.915, 5.442, 10.336], [8.931, 5.024, 9.75], [4.083, 9.208, 6.058], [4.484, 5.014, 9.972], [1.872, 3.984, 11.067], [9.804, 0.37, 7.292], [9.683, 7.407, 9.407], [4.896, 7.964, 5.334], [0.142, 5.61, 7.694], [4.504, 1.344, 8.057], [8.073, 7.536, 19.306], [3.27, 3.741, 11.857], [0.369, 1.413, 7.997], [4.37, 0.25, 5.634], [4.714, 3.805, 11.069], [9.456, 5.36, 5.338], [5.345, 8.004, 16.581], [3.315, 7.041, 8.639], [2.388, 8.211, 13.633], [6.091, 9.345, 10.628], [8.207, 6.273, 7.485], [3.06, 4.377, 6.393], [7.349, 2.369, 7.081], [6.362, 8.795, 19.83], [9.84, 6.479, 24.938], [6.344, 9.286, 24.994], [8.084, 11.446, 20.846], [1.094, 10.437, 24.563], [9.842, 1.229, 24.94], [8.091, 5.186, 24.567], [4.745, 7.29, 19.192], [1.092, 8.967, 23.172], [1.091, 6.442, 22.98], [2.841, 6.479, 24.934], [9.77, 2.376, 21.286], [6.355, 2.257, 21.29], [2.842, 2.603, 23.464], [1.113, 2.725, 19.39], [8.094, 10.436, 24.567], [6.339, 4.036, 24.995], [6.341, 2.6, 23.469], [1.092, 5.187, 24.562], [8.09, 3.715, 23.181], [7.805, 4.565, 20.256], [2.843, 7.853, 23.464], [8.299, 6.352, 20.865], [4.601, 11.692, 22.982], [9.359, 10.296, 13.957], [2.843, 9.289, 24.99], [4.598, 6.443, 22.982], [4.593, 5.186, 24.564], [2.904, 2.401, 21.33], [2.86, 7.706, 21.299], [1.062, 11.594, 20.737], [8.093, 8.966, 23.178], [9.838, 10.388, 20.912], [9.7, 4.311, 17.65], [8.091, 6.44, 22.984], [3.034, 3.58, 19.559], [9.82, 9.046, 19.269], [4.71, 5.84, 17.232], [4.595, 8.967, 23.176], [9.84, 2.6, 23.467], [8.255, 1.774, 15.336], [2.54, 5.276, 20.557], [0.969, 7.661, 19.17], [6.337, 7.32, 21.314], [8.092, 11.69, 22.984], [6.326, 3.422, 19.469], [6.342, 6.477, 24.941], [0.942, 10.38, 18.992], [4.87, 10.0, 19.295], [9.698, 8.952, 17.286], [1.091, 11.692, 22.98], [9.642, 3.608, 19.443], [9.845, 9.288, 24.99], [4.609, 11.4, 20.845], [4.596, 10.437, 24.565], [1.09, 3.716, 23.173], [1.093, 6.613, 20.884], [8.39, 5.474, 13.129], [6.39, 10.17, 21.298], [9.839, 7.71, 21.331], [6.344, 7.85, 23.468], [4.593, 3.717, 23.175], [9.842, 7.852, 23.466], [6.343, 1.227, 24.943], [2.844, 1.229, 24.933], [8.057, 2.228, 19.173], [2.84, 4.039, 24.988], [4.592, 2.212, 19.235], [4.388, 6.328, 20.892], [2.79, 10.464, 20.847], [9.843, 4.038, 24.992], [7.898, 10.047, 19.225], [6.239, 4.65, 17.928], [8.165, 4.206, 11.6], [3.266, 4.589, 17.871], [3.046, 7.028, 16.6], [7.758, 4.292, 15.771], [10.142, 5.312, 20.435], [0.578, 6.464, 16.758], [6.988, 8.543, 13.968], [7.309, 9.82, 16.478], [9.598, 7.78, 12.774], [4.893, 4.516, 20.392], [5.269, 5.261, 15.502], [1.06, 8.438, 14.517], [0.788, 10.67, 16.08], [5.202, 6.475, 13.327], [3.102, 9.606, 16.982], [2.846, 9.074, 19.158]]}, "notes_on_the_results": {"known_limit": "Where our DFT code holds a lanthanide's 4f shell in the core, it uses pslibrary's PAW files with an added f projector. That projector was set by agreement with VASP, so a repeat in VASP isn't wholly independent. "}, "run_times": ["melt and quench of 2 cells with the learned potential PET-MAD, 64 runs (161 atoms): 2,037 to 5,938 s each on 4 vCPUs (AMD EPYC, Intel Xeon).", "r²SCAN relaxation in our DFT code, 127 runs (161 atoms): 320 to 2,757 s each on 16 vCPUs (AMD EPYC, Intel Xeon).", "HSE06 single point in our DFT code, 4 runs (161 atoms): 553 to 1,303 s each on 16 vCPUs (AMD EPYC, Intel Xeon)."]}